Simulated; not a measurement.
{"formula": "Mn3Sc3Se8", "space_group": "R-3m", "property": "orbital make-up of the electronic states", "method": {"name": "r²SCAN, with Löwdin's projections of the states", "program": "our DFT code", "known_error": "In our tests on 61 crystals, our DFT code and VASP agreed within 0.05 eV on a centre and 1 point on a share nine times in ten, but another choice of orbitals often changes a share by 10 to 60% of itself, and typically moves a centre by 0.1 eV, or by 0.3 for an early metal's d and 0.7 for a metal's p."}, "notes": ["Our DFT code projects the states on free atoms' orbitals, made orthogonal by Löwdin's method, and our own script averages over energy, so counts and shares are approximate.", "A shell's centre is the mean energy of the middle 80% of its filled states, over all its element's atoms, and its marks are the means around their 10% and 90% points. Its count includes its share of the bonds, so a formally empty shell has one too.", "Energies are from the valence-band top, and states are counted down to −12 eV, or −17 for Sc 3d and Se 4p. A shell may have gaps between its marks, so its centre is a mean and needn't be a level. Weight in a distant band can pull a mark far out, and the centre too.", "The shares of the highest filled and the lowest empty state are means over any states that are degenerate with them. Those within 0.3 eV can differ, since a flatter band nearby can outweigh that state.", "The rest of the states lies in shells that aren't named, such as most elements' outer s, or in no orbital, as between the atoms. Most metals' empty p shells aren't projected on, so their neighbours' counts and shares take in part of that weight.", "The d shell of Sc is wide enough to take in part of the neighbours' states, so its weight in the filled states can be too high.", "These states are calculated without spin–orbit coupling, which would split Se 4p.", "The remaining notes are on the crystal's structure and ground state.", "r²SCAN can choose the wrong magnetic order, or give one to a crystal that really has none."], "caution": "The crystal's structure or ground state is in some doubt; see the notes after the results.", "structure": {"cell": {"a": 7.813, "c": 19.075}, "sites": [["Mn", "3a", 0, 0, 0], ["Mn", "6c", 0, 0, 0.3751], ["Sc", "9d", 0.5, 0, 0.5], ["Se", "6c", 0, 0, 0.2438], ["Se", "18h", 0.1563, 0.8437, 0.0834]], "relaxed_in": "r²SCAN", "starting_structure": "a calculated one from the Alexandria database"}, "values": {"filled_shells": {"Mn 3d": {"electrons_per_atom": 5.3, "centre_eV": -3.04, "lower_mark_eV": -4.1, "upper_mark_eV": -1.2}, "Sc 3d": {"electrons_per_atom": 1.6, "centre_eV": null, "lower_mark_eV": null, "upper_mark_eV": -1.1}, "Se 4p": {"electrons_per_atom": 4.9, "centre_eV": -2.48, "lower_mark_eV": -4.2, "upper_mark_eV": -0.9}}, "shares_within_0.3_eV_of_the_valence_band_top_percent": {"Se 4p": 70, "Mn 3d": 21, "Sc 3d": 5, "the rest": 4}, "shares_within_0.3_eV_of_the_conduction_band_bottom_percent": {"Se 4p": 62, "Mn 3d": 26, "Sc 3d": 7, "the rest": 5}, "shares_of_the_highest_filled_state_percent": {"Se 4p": 82, "Mn 3d": 14, "Sc 3d": 2, "the rest": 2}, "shares_of_the_lowest_empty_state_percent": {"Se 4p": 62, "Mn 3d": 27, "Sc 3d": 4, "the rest": 7}}, "ground_state": {"method": "r²SCAN", "program": "our DFT code", "energy_above_hull_meV_per_atom": 24, "magnetic_order": "antiferromagnetic"}, "notes_on_the_results": {"notes": ["Part of Sc 3d lies far down, among the s bands, which pull its lower mark down to −8.7 eV, and can pull its centre too, which comes out at −2.58 eV, so neither is given as a value.", "The remaining notes are on the crystal's structure and ground state.", "In its magnetic order, a distortion strains the crystal by up to 2.1% and shifts atoms by up to 0.09 Å, which is averaged out in the structure that is given.", "Calculated moments can open a gap as narrow as this crystal's in one that is really a metal, as r²SCAN's do in TaSe₂, though a real gap may also be wider."]}, "run_times": {"this_property": ["Our DFT code, r²SCAN single point with density of states (28 atoms, 5×5×5 k-mesh, 9×9×9 k-mesh for the density of states, spin-polarised): 3.7 min on 16 vCPUs (AMD EPYC)."]}}